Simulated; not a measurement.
{"formula": "BaSr2CaZn", "space_group": "P4/mmm", "property": "optical response and colour of a metal", "method": {"name": "r²SCAN", "program": "dft", "known_error": "In our tests on 21 metals, its reflectance near 633 nm missed the measured one by 4 percentage points in the median, but by 19 to 28 in copper, TiN and AuAl₂, and in an earlier test by 38 in VN."}, "notes": ["The spectrum is that of independent particles, without local fields or spin–orbit coupling. The free electrons' damping isn't calculated, but taken as 0.1 eV. The transitions between bands are smeared by 0.1 eV, and their lifetimes, which would smooth peaks and dips, are left out.", "A reflectance is a flat surface's at normal incidence, and the colour is that of its mirror reflection in daylight. They and ε are means over polarisations. The film is free-standing and has that mean ε, and the sunlight is AM1.5G. The sphere is far smaller than the wavelength, and a value for a range is a mean over photon energy. The dip is the lowest clear local minimum from 390 to 750 nm, and its place is only rough.", "These are the figures of the magnetic order that is given, and can change much with that order. The plasma energy and colour can be far off if the moments are false.", "The lowest plasmon is taken as the first energy at which ε₁ rises through zero with an ε₂ under 2, or under 5 if that zero is sharp. The strongest peak of energy loss can lie far higher.", "The remaining notes are on the crystal's structure and ground state.", "r²SCAN can give a metal moments that are too large, or that the real one lacks, and can choose the wrong order."], "structure": {"cell": {"a": 6.331, "c": 6.032}, "sites": [["Ba", "1a", 0, 0, 0], ["Sr", "2e", 0, 0.5, 0.5], ["Ca", "1c", 0.5, 0.5, 0], ["Zn", "1d", 0.5, 0.5, 0.5]], "relaxed_in": "r²SCAN", "starting_structure": "a calculated one from the Alexandria database"}, "values": {"unscreened_plasma_energy_of_free_electrons_eV": 2.16, "polarisation_of_plasmon_and_onset": "none, as they are those of the mean ε", "lowest_plasmon_eV": 3.99, "interband_onset_eV": null, "width_of_clear_window_above_plasmon_eV": 0.0, "reflectance_percent": {"450 nm": 53, "550 nm": 52, "633 nm": 57, "650 nm": 59}, "permittivity_at_633_nm": {"ε1": -5.0, "ε2": 6.4}, "dip_in_reflectance": {"wavelength_nm": 530, "reflectance_percent": 51}, "interband_ε2": {"0.5 eV": 56, "0.75 eV": 39, "1 eV": 30, "1.25 eV": 16, "1.5 eV": 11, "2 eV": 6.3, "3 eV": 3.3, "5 eV": 2.3}, "plasmonic_quality_−ε1/ε2_at_633_nm": 0.78, "colour_CIELAB": {"L*": 78, "a*": 2, "b*": 0, "C*": 2}, "sunlight_absorbed_by_an_opaque_piece_percent": 39, "daylight_through_a_10_nm_film_percent": 53, "width_of_hyperbolic_range_eV": 0.0, "absorption_of_a_small_sphere_in_water_um2_per_um3": {"400 to 700 nm": 56, "700 to 1350 nm": 9.0}, "mean_interband_ε2_from_800_to_2500_nm": 28}, "ground_state": {"method": "r²SCAN", "program": "dft", "energy_above_hull_meV_per_atom": 69, "magnetic_order": "ferromagnetic", "kind_of_order_is_decided_in_this_method": false}, "notes_on_the_results": {"notes": ["The free electrons' plasma energy is 2.16 eV (2.2 across c and 2.1 along c). With the transitions between bands, the lowest plasmon lies at 3.99 eV, where the mean ε₁ rises through zero and ε₂, with the free electrons' part, is 1.8. By axis, the lowest plasmons are: 3.95 eV across c and 7.41 eV (a zero at 0.20 eV is too damped) along c.", "Up to 8 eV, the mean ε₂ of the transitions between bands has a local peak of 2.4 at 5.3 eV. It is already over 1 at 0.3 eV, the lowest energy that is looked at, so no onset is given. It is over 1 at the plasmon, so no clear window, in which it would stay under 1, opens there.", "At 633 nm, depending on the polarisation, it reflects 58% across c and 54% along c, a contrast of 5 points by the unrounded values.", "Between 0.5 and 5 eV, a small sphere of it in water absorbs with its most prominent peak at 3.36 eV, where its cross-section for each volume is 107 μm² per μm³ and ε is −2.5 + 2.9i for the polarisation that absorbs most. The sphere's plasmon needs ε₁ near −3.5 and a small ε₂.", "From 4.66 eV to 5.25 eV, ε₁ is negative for one polarisation and positive for another, and that is the widest of several such stretches. But to count as hyperbolic it has to be larger in size than ε₂ in both, and no such range is 0.05 eV wide. Within that stretch it comes nearest at 4.88 eV, where ε is 0.29 + 2.2i across c and −0.36 + 2.6i along c."]}, "run_times": {"this_property": ["r²SCAN single point with independent-particle optics (5 atoms, 360 k-points, 180-point k-mesh for the optics, 111 bands, k·p interpolation between the k-points, spin-polarised): 2.5 min on 4 vCPUs (Intel Xeon)."]}}